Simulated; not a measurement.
{"formula": "Sr6NiPt", "space_group": "P-31c", "property": "plasma frequency and Fermi velocity", "method": {"name": "r²SCAN", "program": "The DFT code and BoltzTraP2 26.3.1", "known_error": "In our tests on 28 metals, its plasma frequencies missed the measured ones by 13% in the median and were mostly too high, most of all in the magnets Fe and FeSn, at 1.7 and 2.6 times the measured."}, "notes": ["BoltzTraP2 interpolated the bands from 315 irreducible k-points. The sums over the Fermi surface are at 300 K, without spin–orbit coupling. The plasma frequency is Drude's, unscreened. All electrons are taken to have one mean free path λ, which isn't calculated. Correlations that make electrons heavier are left out.", "These are the figures of the magnetic order that is given, and can change much with that order."], "caution": "The crystal's structure or ground state is in some doubt; see the notes after the results.", "structure": {"cell": {"a": 7.38, "c": 14.22}, "sites": [["Sr", "12i", 0.0119, 0.3333, 0.1241], ["Ni", "2b", 0, 0, 0], ["Pt", "2c", "1/3", "2/3", 0.25]], "relaxed_in": "r²SCAN", "starting_structure": "a calculated one from the Alexandria database"}, "values": {"plasma_frequency_eV": 1.71, "rms_fermi_velocity_1e5_m_per_s": 2.72, "resistivity_times_mean_free_path_1e-16_ohm_m2": 49.0, "lowest_plasma_frequency_eV": 1.67, "highest_plasma_frequency_eV": 1.81, "resistivity_times_mean_free_path_along_best_axis_1e-16_ohm_m2": 43.1, "resistivity_times_mean_free_path_along_worst_axis_1e-16_ohm_m2": 52.5, "spin_polarisation_of_current_percent": 2}, "ground_state": {"method": "r²SCAN", "program": "dft", "energy_above_hull_meV_per_atom": 56, "magnetic_order": "ferromagnetic", "kind_of_order_is_decided_in_this_method": false}, "notes_on_the_results": {"notes": ["The plasma frequency is 1.67 eV in the ab plane and 1.81 along c, with a root mean square of 1.71.", "The resistivity times λ is 52.5 × 10⁻¹⁶ Ω m² in the ab plane and 43.1 along c, with a harmonic mean of 49.0.", "The mean plasma frequency is 1.22 eV for the majority spin and 1.20 eV for the minority spin, which add in squares. In these sums the two spins have 0.37 and 0.26 states per eV and atom, with root-mean-square velocities of 2.53 and 2.97 × 10⁵ m/s. With one relaxation time, the current's spin polarisation is 2%, in favour of the majority spin.", "The remaining notes are on the crystal's structure and ground state.", "The magnetic order is undecided, since no order with opposed spins was tried. DFT often gives a metal weak moments that the real one lacks, so this one's may not be real."]}, "run_times": {"this_property": ["r²SCAN single point with band energies, 7 runs (16 atoms, 196 k-points, spin-polarised): from 1.9 min (bands at 24 k-points) to 3.8 min (bands at 320 k-points) on 16 vCPUs (AMD EPYC), summing to 21 min.", "BoltzTraP2, band interpolation and Boltzmann transport, 4 runs (16 atoms): from 3 s (17 bands, 126 irreducible k-points) to 6 s (18 bands, 315 irreducible k-points) on 4 vCPUs (Intel Xeon), summing to 19 s.", "Together these used 5.6 vCPU-hours."]}}